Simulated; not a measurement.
{"formula": "LaCr4Al8", "space_group": "I4/mmm", "property": "surface energy and work function", "of": {"face": "(1 1 0)", "terminations": ["2 Cr, with 2 Al at 0.96 Å beneath it as cut", "2 Al, with 2 Al at 0.79 Å and LaCr2 at 2.28 Å beneath it as cut"]}, "method": {"name": "r²SCAN on a slab", "program": "dft", "known_error": "In our r²SCAN tests on four faces of Fe and Ni, work functions were 0.25 to 1.0 eV too low, and Fe's mean surface energy matched measurement; other magnets' are untested."}, "notes": ["The slab was started in the crystal's magnetic order, and no other was tried at the face.", "The surface stress is rough: in our test on one face of a metal, it went from 0.8 to 1.9 N/m with the mesh and the thickness.", "The moments are sizes, for each element's outermost atoms, however deep those lie. Each is within a sphere whose radius is about 0.4 of its atom's shortest bond, so a change in that bond at the face changes the value by that alone.", "The cut breaks 29.5 Al–Al (2.71 to 3.24 Å), 23.6 Cr–Al (2.64 to 2.80 Å) and 5.9 La–Cr (3.49 Å) bonds per nm², for the two new faces together.", "The slab's two sides differ, so its energy and stress are their means, and any pair of numbers is in the order of the terminations.", "The slab is bare and stoichiometric. A learned potential (PET-OMat) chose its cut and starting positions, from which r²SCAN relaxed it, with its middle held. A reconstruction may have been missed, and no other thickness was tried.", "The remaining notes are on the crystal's structure and ground state.", "r²SCAN puts the magnetic metals Cr, Fe and Co too low in energy beside many of their compounds, so one that has been made can seem unstable, most of all where that element is among its competing phases.", "r²SCAN can give a metal moments that are too large, or that the real one lacks, and can choose the wrong order."], "structure": {"cell": {"a": 9.152, "c": 5.23}, "sites": [["La", "2a", 0, 0, 0], ["Cr", "8f", 0.25, 0.25, 0.25], ["Al", "8i", 0.3519, 0, 0], ["Al", "8j", 0.2709, 0.5, 0]], "relaxed_in": "r²SCAN", "starting_structure": "a calculated one from the Materials Project", "slab": {"atoms": 52, "thickness_A": 12.9, "surface_cell": {"a": 5.23, "b": 12.94, "gamma": 90.0}}}, "values": {"mean_surface_energy_J_per_m2": 1.72, "work_function_eV": [4.04, 4.46], "mean_tensile_surface_stress_averaged_over_directions_N_per_m": 1.0, "outer_atoms_move_out_from_slab_middle_A": [{"Cr": -0.13}, {"Al": -0.03}], "moment_within_spheres_of_topmost_atoms_μB": [{"Cr": 3.44}, {"Cr": 3.02}], "their_moment_within_spheres_in_the_crystal_μB": [{"Cr": 3.02}, {"Cr": 3.02}]}, "ground_state": {"method": "r²SCAN", "program": "dft", "energy_above_hull_meV_per_atom": 9, "magnetic_order": "antiferromagnetic"}, "notes_on_the_results": {"notes": ["Another cut of this face gives 1.62 J/m², as the mean of its two sides.", "Another cut of this face gives 1.77 J/m²."]}, "run_times": {"this_property": ["The learned potential PET-OMat, first guess at the structure, which DFT may not use (26 atoms): 9 s on 4 vCPUs (Intel Xeon).", "The learned potential PET-OMat, screening and relaxations of candidate slabs, 4 runs: from 39 s (at most 96 atoms, 1 face) to 2.5 min (at most 200 atoms, 6 faces) on 16 vCPUs (Intel Xeon), summing to 5.5 min.", "r²SCAN relaxation in a fixed cell, 6 runs (spin-polarised, cell with vacuum): from 87 s (52 atoms, 21 k-points, 7 steps) to 13 min (78 atoms, 16 k-points, 5 steps) on 16 vCPUs (Intel Xeon), summing to 22 min.", "r²SCAN single point, 7 runs (spin-polarised): from 76 s (52 atoms, 55 k-points, cell with vacuum) to 7.7 min (78 atoms, 36 k-points, cell with vacuum) on 16 vCPUs, summing to 21 min.", "r²SCAN single point (26 atoms, 528 k-points, spin-polarised): 5 s on one H100 GPU.", "r²SCAN single point (26 atoms, 605 k-points, spin-polarised): 8.0 min on 4 vCPUs (Intel Xeon 6975P-C).", "Together these used 14 vCPU-hours and 5 s of an H100.", "These runs were for 6 cuts of its faces together."]}}